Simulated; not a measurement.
{"formula": "ScMoMn", "space_group": "Imma", "property": "altermagnetism and spin splitting", "method": {"name": "r²SCAN", "program": "dft", "known_error": "Its classing of a given order agreed with a second analysis for all 137 antiferromagnets in our tests, so it is as sure as the calculated order and structure."}, "notes": ["The remaining notes are on the crystal's structure and ground state.", "r²SCAN can give a metal moments that are too large, or that the real one lacks, and can choose the wrong order."], "structure": {"cell": {"a": 5.336, "b": 5.072, "c": 7.507}, "sites": [["Sc", "4e", 0, 0.25, 0.625], ["Mo", "4a", 0, 0, 0], ["Mn", "4c", 0.25, 0.25, 0.25]], "relaxed_in": "r²SCAN", "starting_structure": "a calculated one from the Alexandria database"}, "values": {"is_altermagnet": false, "largest_spin_moment_within_a_sphere_μB": 2.85, "best_other_order_less_best_altermagnet_meV_per_magnetic_atom": -106}, "ground_state": {"method": "r²SCAN", "program": "dft", "energy_above_hull_meV_per_atom": 51, "magnetic_order": "antiferromagnetic"}, "notes_on_the_results": {"notes": ["In the calculated order, spins are parallel out to 2.67 Å, and opposed in all of the Mn–Mn pairs at 4.53 Å and in none at 5.07 Å. The real crystal's pattern can be another.", "It isn't an altermagnet, since a translation takes one spin's atoms to the other's, which makes the two spins' bands the same at every k-point. Of the orders that were searched, the best altermagnet lies 106 meV per Mn higher. That compares the best order of each sort on the structure and k-points of the search's rougher runs, and so leaves out what each gains by relaxing."]}}